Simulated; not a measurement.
{"formula": "Y2NiAuAl4", "space_group": "Amm2", "property": "Bader charges", "method": {"name": "r²SCAN, with Bader's analysis of the density", "program": "our DFT code", "known_error": "In our tests on over 100 crystals, our DFT code's and VASP's mean charges of an element differed by 0.01 e in the median, and by about 0.3 e at most, in perchlorates, where our DFT code's match a calculation with all the electrons."}, "notes": ["Sites are numbered by element in the order of the structure's list, and are given only where an element's atoms differ by 0.05 e or more.", "A Bader charge is not an oxidation state: in a salt it's usually smaller, and in an alloy it also counts how the atoms share the space.", "Our own script averages the atoms' charges, and gives any maximum of the density on a bond between two like atoms of a non-metal or metalloid to those atoms.", "Electrons between the atoms, as in an electride, count as an atom's unless the density has a maximum there.", "The values leave out spin–orbit coupling."], "values": {"mean_charges_e": {"Y": 1.6, "Ni": -2.7, "Au": -3.54, "Al": 0.76}, "charges_of_unlike_sites_e": {"Y1": 1.57, "Y2": 1.63, "Al1": 0.65, "Al2": 0.87}, "mean_basin_volumes_Å3": {"Y": 16.0, "Ni": 25.7, "Au": 34.5, "Al": 14.2}}, "structure": {"cell": {"a": 6.865, "b": 4.219, "c": 10.277}, "sites": [["Y", "2a", 0, 0, 0], ["Y", "2b", 0.5, 0, 0.1352], ["Ni", "2a", 0, 0, 0.2754], ["Au", "2b", 0.5, 0, 0.8532], ["Al", "4c", 0.1865, 0, 0.7121], ["Al", "4c", 0.2914, 0, 0.4152]], "relaxed_in": "r²SCAN", "starting_structure": "a calculated one from the Open Quantum Materials Database"}, "ground_state": {"method": "r²SCAN", "program": "our DFT code", "energy_above_hull_meV_per_atom": 33, "magnetic_order": "none"}, "run_times": {"this_property": ["Our DFT code, r²SCAN single point with Bader charges (8 atoms, 576 k-points): 35 s on 4 vCPUs (AMD EPYC)."]}}